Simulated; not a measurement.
{"formula": "NiAuF5", "space_group": "C2/c", "property": "Mössbauer parameters", "of": {"nucleus": "197Au"}, "method": {"name": "r²SCAN", "program": "dft", "known_error": "Those of linear gold(I) were 11 to 38% too small, and those of square-planar gold(III) up to 1.9 mm/s off, most of all where the measured one is near zero. These runs use the DFT code's usual PAW data, as the ground state did."}, "notes": ["The hyperfine field rests on the calculated magnetic order, leaves out its orbital and dipolar parts, which can be as large, and isn't given as a value. It has hardly been tested at this nucleus, and may be several times off.", "Spin–orbit coupling is left out, which can move the gradients at and beside Au. In our tests it moved some heavy elements' by next to nothing, and Bi's in Bi₂Se₃ by over half.", "The gradients are those of the magnetic state, whose order, uneven filling of the orbitals or slight distortion can give a site a gradient or an asymmetry that the structure's symmetry forbids.", "The remaining notes are on the crystal's structure and ground state.", "In our tests on five chlorides and bromides, the gap in r²SCAN with a U was up to 1.5 eV too narrow. We have tested no fluoride, whose gap may be several eV too narrow.", "r²SCAN+U can choose the wrong magnetic order, or give one to a crystal that really has none."], "structure": {"cell": {"a": 6.108, "b": 8.353, "c": 7.173, "beta": 96.43}, "sites": [["Ni", "4a", 0, 0, 0], ["Au", "4e", 0, 0.3702, 0.25], ["F", "4e", 0, 0.8987, 0.25], ["F", "8f", 0.1325, 0.1896, 0.3874], ["F", "8f", 0.1648, 0.4626, 0.9006]], "relaxed_in": "r²SCAN+U (U = 2.4 eV on Ni)", "starting_structure": "a calculated one from the Alexandria database"}, "values": {"sites": {"Au": {"isomer_shift_mm_per_s": null, "quadrupole_splitting_mm_per_s": -2.8, "Vzz_1e21_V_per_m2": -25.5, "asymmetry": 0.46, "Vzz_axis": "at 89° to its shortest bond (to F)", "contact_hyperfine_field_T": null}}}, "ground_state": {"method": "r²SCAN+U", "program": "dft", "energy_above_hull_meV_per_atom": 98, "magnetic_order": "antiferromagnetic"}, "notes_on_the_results": {"notes": ["The parameters are for atoms at rest. Velocities are for the γ ray of 77.3 keV. They are calculated without the U, on the structure and in the magnetic order that r²SCAN+U gave. The splitting has the sign of eQVzz, for the ground level's tabulated quadrupole moment Q of +547 mb (Stone, IAEA, INDC(NDS)-0833, 2021).", "At Au the isomer shift comes out as −1.35 mm/s.", "At Au the calculation gives a contact hyperfine field of zero.", "By Löwdin's projections in the DFT code, Au's d orbitals hold 8.84 electrons, and dxy + dx²−y² − (dxz + dyz)/2 − dz² is −0.90, with z along the axis of Vzz. These counts move charge from anions to cations, so they compare only between sites with like neighbours, and to about 0.03 electron. A positive imbalance makes Vzz more positive, but uneven p orbitals, which aren't counted, often outweigh it.", "The isomer shift is against a source in Pt, from the density at the nucleus by a straight line that is fitted to the measured shifts of 12 sites. It misses those by nearly a fifth of their range, so the shift isn't given as a value."]}, "run_times": {"this_property": ["r²SCAN single point with electric field gradients (14 atoms, 216 k-points, spin-polarised): 93 s on 4 vCPUs (Intel Xeon).", "r²SCAN single point (14 atoms, 60 k-points, spin-polarised): 17 s on 4 vCPUs (AMD EPYC).", "r²SCAN single point (14 atoms, 216 k-points, spin-polarised): 22 s on 16 vCPUs (AMD EPYC).", "r²SCAN single point (14 atoms, 216 k-points, spin-polarised): 41 s on 16 vCPUs (AMD EPYC).", "Together these used 24 vCPU-minutes."]}}